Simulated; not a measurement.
{"step": "CH3C(C)CH* → CH3CCH* + C*", "face": "Al₃Sc(111)", "about": "Part of a network of reactions for the thermal atomic layer deposition of Al3Sc on itself. The slab was cut from the crystal at rev-vdW-DF2's lattice (a = 4.094 Å), and is 7.3 Å thick, with its lowest 50% of atoms held and Al and Sc outermost. In rev-vdW-DF2 it had the lowest surface energy of 9 endings of 5 low-index faces that aren't polar, each in its smallest cell, at chemical potentials midway between those of the film's equilibria with its two neighbouring solids. In rev-vdW-DF2's tests of this slab with Cl, CO and an adatom, a finer k-mesh than the energies' moved an energy of adsorption by up to 0.03 eV (2.3%), a wider cell (where the site was the same) by 0.04 eV (2.8%), and more held layers by 0.11 eV (7.6%), where the percentages are of those energies' mean size.", "method": "Plane-wave PAW DFT in our DFT code. rev-vdW-DF2 made the structures and vibrations, from starts that learned potentials proposed, and r²SCAN+rVV10, optB88-vdW and RPBE are single points on those structures. optB88-vdW is close kin to rev-vdW-DF2, so their agreement shows little, and RPBE has no dispersion, so it binds large fragments too weakly. A star marks what is adsorbed. Each fragment is alone in its cell on a clean face, where a film that grows is crowded and rough. Energies are electronic, with no zero-point energy unless they say so. The slab is Al48Sc16, with its lowest 32 atoms held, in a cell of 1.16 nm² by 25 Å, with a dipole correction. Its k-mesh is 2×2 shifted for structures and 3×3 shifted for energies, which are extrapolated from a Gaussian smearing of 0.2 eV. Each energy had a search for lower electronic states. rev-vdW-DF2's also tested for a magnet, and the other methods have spin only where it found one. Wavenumbers are with the slab held still, so by the reduced mass the stretch of a bond to one of its atoms is too low, by up to about half where that atom is much the lighter. Reactants and products are each at their lowest found, and apart, from runs that aren't among those timed here. Atoms count as bonded within 1.22 times the sum of their covalent radii plus 0.1 Å, and hollows of different stacking aren't told apart.", "search": "The learned potential PET-MAD began 18 scans and 40 guesses with the bonds half made, and refined the lowest, which it also tried at 24 other places. Another learned potential climbed from 32 copies of the lowest tops. DFT tried 2 of the lowest paths, and a lower one may exist. Moves between sites and conformers are taken to be faster than the step. One calculator jumped between all these structures, which is the likely cause of any warning on its trajectory's energy.", "known_errors": ["Against 15 barriers of small molecules on Ru, Rh, Ir and NiAl, derived from measurements (three are those of functionals that match molecular beams, one of them RPBE), the mean absolute error was 0.41 eV (46% of the mean size) in rev-vdW-DF2, 0.50 (55%) in r²SCAN+rVV10, 0.35 (39%) in optB88-vdW and 0.16 (18%) in RPBE. On average rev-vdW-DF2 put the 7 from the gas 0.56 eV (77%) too low, the 5 splittings on the surface 0.29 eV (31%) too low and the 3 recombinations 0.28 eV (22%) too high. In rev-vdW-DF2, 29 differences between them of over 0.2 eV (0.87 on average) were 58% off, and 86% had the right sign. So rev-vdW-DF2 missed our pass mark (0.2 eV and 25%, with differences under 50% off and 85% right in sign). RPBE met it. Trends between faces are barely tested. No measured case had a halogen, a precursor or a large ligand, or was on Mo or a silicide.", "A random 162 steps were searched again on PET-MAD alone, about three times as hard and from another seed. In rev-vdW-DF2 its top was over 0.1 eV lower (about 14% of a typical barrier) in 24, and that much higher in 11. Only 10 of the lower ones were converged saddles that lead to the products, and those were at most 0.5 eV lower.", "As a test of the program alone, VASP made r²SCAN+rVV10 single points on the same structures for 1099 steps of smaller fragments without spin. Its barriers differed from our DFT code's by a mean 0.004 eV (0.6% of their mean size), and by at most 0.03."], "outcome": "The top is a saddle that was converged on DFT's forces, with a negative curvature along its mode. DFT relaxations from its two sides gave the structures before and after it. Those could stop at 0.05 eV/Å, so either may be a shelf and no true minimum.", "top_above_the_reactants_eV": {"rev-vdW-DF2": 1.4, "r²SCAN+rVV10": 1.42, "optB88-vdW": 1.34, "RPBE": 1.67, "range": "0.33 eV, 23% of their mean size (0.08 eV without RPBE)"}, "reaction_energy_eV": {"rev-vdW-DF2": -0.05, "r²SCAN+rVV10": -0.04, "optB88-vdW": -0.14, "RPBE": 0.15, "range": "0.29 eV, of values near zero (0.10 eV without RPBE)", "signs": "differ, but only by RPBE's"}, "rates": {"about": "By transition-state theory, at kT/h over the highest in free energy of the top and the two sides, with no tunnelling, diffusion or count of equivalent paths. Where two fragments meet, a constant is per site, and is to be multiplied by both coverages. The adsorbate's atoms vibrate harmonically on a rigid slab, with imaginary modes and those under 50 cm⁻¹ raised to that, which understates the entropy of what is loosely bound.", "°C": [200, 300, 400], "forward": {"rev-vdW-DF2_zero_point_change_to_the_top_eV": -0.05, "rev-vdW-DF2_prefactor_over_the_top_at_300_°C_per_s": "2.5e+12", "log10_rate_constant_per_s": {"rev-vdW-DF2": [-2.0, 0.6, 2.4], "r²SCAN+rVV10": [-2.2, 0.4, 2.2], "optB88-vdW": [-1.4, 1.1, 2.8], "RPBE": [-4.8, -1.8, 0.3], "range": [3.4, 2.9, 2.5], "range_without_RPBE": [0.8, 0.7, 0.6]}}, "backward": {"rev-vdW-DF2_zero_point_change_to_the_top_eV": -0.03, "rev-vdW-DF2_prefactor_over_the_top_at_300_°C_per_s": "2.7e+12", "log10_rate_constant_per_s": {"rev-vdW-DF2": [-2.7, -0.1, 1.8], "r²SCAN+rVV10": [-2.7, -0.1, 1.8], "optB88-vdW": [-3.0, -0.3, 1.6], "RPBE": [-3.5, -0.7, 1.3], "range": [0.8, 0.6, 0.5], "range_without_RPBE": [0.3, 0.2, 0.2]}}}, "in_rev-vdW-DF2": {"apart": {"CH3C(C)CH*": "C to 2 Al and 1 Sc (×2); C to 1 Al", "CH3CCH*": "C to 1 Al and 1 Sc (×2)", "C*": "C to 4 Al and 2 Sc"}, "along_the_path": {"before": {"eV_against_the_top_on_the_structures_mesh": -1.4, "parting_C1–C2_Å": 1.41, "bonded": "C to 2 Al and 1 Sc (×2); C to 1 Al"}, "top": {"eV_against_the_top_on_the_structures_mesh": 0.0, "parting_C1–C2_Å": 2.02, "bonded": "C to 3 Al and 2 Sc; C to 2 Al and 1 Sc (×2)"}, "after": {"eV_against_the_top_on_the_structures_mesh": -0.5, "parting_C1–C2_Å": 2.88, "bonded": "C to 3 Al and 2 Sc; C to 2 Al and 1 Sc (×2)"}}, "at_the_top": {"bonds_to_the_slab_Å": {"C1–Al(s)": [1.93, 1.94, 2.08], "C1–Sc(s)": [2.51, 2.52], "C2–Al(s)": [2.13, 2.32], "C2–Sc(s)": [2.35], "C3–Al(s)": [2.01, 2.19], "C3–Sc(s)": [2.29]}, "own_bonds_Å": {"C2–C3": 1.48, "C3–H4": 1.1, "C2–C5": 1.52, "C5–H6": 1.1, "C5–H7": 1.1, "C5–H8": 1.1}, "bader_charge_e": -4.14, "bader_charges_e": {"C1": -2.31, "C2": -0.61, "C3": -1.29, "H4": 0.03, "C5": 0.04, "H6": -0.01, "H7": 0.01, "H8": 0.01}, "work_function_eV": {"clean": 4.43, "with_it": 4.1}, "d_band_centre_of_the_bonded_atoms_when_clean_eV": 1.94, "largest_move_of_a_slab_atom_Å": 0.49, "wavenumbers_cm-1": "258i 128 165 213 246 353 377 394 516 543 696 731 849 982 1007 1106 1126 1346 1415 1425 2903 2952 2965 2978", "structure_Å": "C1 0.00 0.00 0.11; C2 -0.32 1.67 1.21; C3 -1.68 2.23 1.15; H4 -2.21 2.20 2.12; C5 0.21 1.37 2.60; H6 1.23 0.95 2.58; H7 -0.44 0.66 3.13; H8 0.24 2.31 3.19; Sc(s) -0.37 0.15 -2.37; Sc(s) 2.14 -1.28 -0.16; Al(s) -0.65 -1.83 0.08; Al(s) -1.97 0.62 -0.03; Al(s) 1.29 1.41 -0.17; Sc(s) -0.39 3.56 -0.19; Al(s) -3.20 3.36 0.05"}}, "doubts": ["Some of these results are doubtful; see the notes after them."], "notes_on_the_results": {"doubts": ["C* has an atom of C sunk below the slab's outer ones, and lies 0.60 eV in rev-vdW-DF2 under its lowest pose without that. Sites under a face weren't sought, so another face's or fragment's may have been missed."]}, "run_times": ["a search for a fragment's poses with the learned potential PET-MAD (72 atoms): 505 s on 16 vCPUs (Intel Xeon).", "a search for a step's saddles with the learned potential PET-MAD (72 atoms): 2,077 s on 16 vCPUs (Intel Xeon).", "rev-vdW-DF2 search for a saddle and its ends in our DFT code, with the learned potential PET-MAD choosing the steps, 2 runs (72 atoms): 323 to 1,350 s each on 16 vCPUs (AMD EPYC, Intel Xeon).", "rev-vdW-DF2 relaxation of a slab in our DFT code (64 atoms): 17 s on 16 vCPUs (AMD EPYC).", "rev-vdW-DF2 single point on a slab in our DFT code, with a search for lower electronic states, 3 runs (64 to 72 atoms): 14 to 282 s each on 16 vCPUs (AMD EPYC, Intel Xeon).", "r²SCAN+rVV10 single point on a slab in our DFT code, with a search for lower electronic states, 2 runs (64 to 72 atoms): 59 to 370 s each on 16 vCPUs (AMD EPYC, Intel Xeon).", "optB88-vdW single point on a slab in our DFT code, with a search for lower electronic states, 2 runs (64 to 72 atoms): 23 to 36 s each on 16 vCPUs (AMD EPYC, Intel Xeon).", "RPBE single point on a slab in our DFT code, with a search for lower electronic states, 2 runs (64 to 72 atoms): 12 to 46 s each on 16 vCPUs (AMD EPYC, Intel Xeon).", "searches for saddles and their ends with a learned potential, and not DFT (72 atoms): 18 s on one shared H100.", "rev-vdW-DF2 force constants of an adsorbate by finite differences in our DFT code, 2 runs (72 atoms): 233 to 983 s each on 16 vCPUs (AMD EPYC, Intel Xeon)."]}